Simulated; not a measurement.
{"pair": "N–K", "atomic_numbers": [7, 19], "series": ["Short-range repulsion between N and another atom", "Short-range repulsion between K and another atom"], "about": "The energy of two neutral atoms as they're pushed together, over that of the separate atoms in the same method. It sets how an ion scatters and slows in plasma etching, sputtering and implantation. Each value is that of the lowest electronic state found with the nuclei at rest. A real collision can be too fast to stay in that state, and can eject electrons, and in a solid the neighbours change the last few eV.", "method": "All-electron calculations in PySCF, spin-unrestricted, with scalar relativity (spin-free X2C), Gaussian nuclei, density fitting and no spin–orbit coupling. The basis is Dyall's uncontracted all-electron triple-zeta one, to which we added even-tempered diffuse functions, and d and f functions in its gaps. It has no counterpoise correction. Of the functionals, r²SCAN is the main one, and only ωB97M-V has a term for dispersion.", "search": "At each distance r²SCAN searched the spins and the numbers of filled σ, π, δ and φ orbitals, in the like double-zeta basis, with real orbitals and the symmetry C2v. It moved one electron at a time, tried the neighbouring distances' configurations and orbitals, and tried opposite spins on the two atoms. The other methods ranked up to twelve of its configurations within 2 eV of its lowest, in that basis. Its own lowest few and each of theirs were then run in the triple-zeta basis, where each method gives its lowest. They all start from r²SCAN's orbitals, so they can miss a state that it puts higher or lacks, as where Hartree–Fock would part the two spins further, or slide into another of the same symmetry. No solution's stability was tested, so one may be a saddle point, and too high. For each free atom, up to eight within 2 eV were run in every method. A d-block atom was also run from every high-spin filling of its s and d orbitals, and of their hybrids. Under about 100 eV, Hartree–Fock then made a like search of its own for the pair, and gives the lower of its two results. MP2 and CCSD(T) weren't run on that search's states.", "correlated_methods": "CCSD(T) is unrestricted MP2 in the triple-zeta basis, plus the difference between CCSD(T) and MP2 in the double-zeta one, without its highest empty orbitals. For the pair it's the lowest over the configurations that are lowest in r²SCAN, ωB97M-V or MP2. A run with an amplitude over 0.6 has broken down, and isn't counted, for the pair or for an atom. CCSD(T) also needs the same Hartree–Fock determinant in both bases. So under 100 eV it isn't given where a jump in the difference between their MP2 correlation energies suggests otherwise, as at about 0.2% of points. MP2 and CCSD(T) correlate all 26 electrons.", "formulas": "ZBL, Kr–C and Molière aren't calculations of this pair. They're the general screened Coulomb formulas that simulators of sputtering and implantation use, with the last two on Firsov's screening length, as in SDTrimSP's manual (Mutzke et al., report IPP 2019-02).", "numerical_checks": "A sample of 89 pairs was searched again, about twice as widely. Atoms with open d shells are the hardest to search, and there is one such atom in 39 of those pairs, and two in 14. Of the sample's 1845 distances, the second search was over 0.05 eV lower at 5 (at worst by 0.08 eV, for Mg–La at 2.2 Å, or 4% of its energy of 2.11 eV), and the first at 4 (at worst by 0.12 eV, for Br–Zr at 2 Å, or 7.1% of its energy of -1.67 eV). At 24 test geometries of 12 pairs, a much finer grid, exact integrals on the same density, and dropping fewer nearly dependent functions each moved r²SCAN's repulsion by at most 0.004 eV, and at most 0.7%.", "lab_check": "This sort of pair hasn't been checked against measurements, which we have only for pairs of noble gases. Pairs of noble gases missed our check against 26 curves of 14 pairs, which were fitted to the scattering of fast beams between 1954 and 1974, and mostly come from one review (Leonas, Sov. Phys. Usp. 15, 266 (1973)). At the middles of those curves, from 0.4 to 78 eV, r²SCAN's closest approach is off by a mean 5.4% (the mark was 5%, the signed mean is +3.7% and the worst 13%), CCSD(T)'s by 5.4% and the ZBL formula's by 9.7%. In its changes between pairs, of a mean 0.61 Å, r²SCAN is off by 21% (the mark was a third), with the right sign in 219 of the 222 over 0.1 Å.", "free_atoms_in_r²SCAN": {"N": {"spin": 3, "highest_filled_level_eV": -8.89}, "K": {"spin": 1, "highest_filled_level_eV": -2.59}}, "energies_eV": [{"distance_Å": 0.1, "r²SCAN": 9891.1, "LDA": 9881.7, "PBE0": 9890.5, "ωB97M-V": 9893.2, "Hartree–Fock": 9902.4, "MP2": 9892.5, "CCSD(T)": 9894.1, "ZBL": 9533.7, "Kr–C": 9894.3, "Molière": 9444.0}, {"distance_Å": 0.125, "r²SCAN": 6954.0, "LDA": 6943.9, "PBE0": 6953.2, "ωB97M-V": 6955.8, "Hartree–Fock": 6965.0, "MP2": 6955.5, "CCSD(T)": 6957.0, "ZBL": 6643.7, "Kr–C": 6916.2, "Molière": 6614.6}, {"distance_Å": 0.15, "r²SCAN": 5142.7, "LDA": 5132.5, "PBE0": 5142.1, "ωB97M-V": 5144.4, "Hartree–Fock": 5153.4, "MP2": 5144.9, "CCSD(T)": 5145.8, "ZBL": 4859.0, "Kr–C": 5079.9, "Molière": 4865.4}, {"distance_Å": 0.2, "r²SCAN": 3063.1, "LDA": 3053.8, "PBE0": 3062.3, "ωB97M-V": 3064.3, "Hartree–Fock": 3072.3, "MP2": 3065.1, "CCSD(T)": 3065.7, "ZBL": 2853.2, "Kr–C": 3021.6, "Molière": 2904.6}, {"distance_Å": 0.25, "r²SCAN": 1940.3, "LDA": 1932.6, "PBE0": 1939.7, "ωB97M-V": 1941.2, "Hartree–Fock": 1947.5, "MP2": 1941.5, "CCSD(T)": 1942.0, "ZBL": 1816.3, "Kr–C": 1956.6, "Molière": 1896.3}, {"distance_Å": 0.3, "r²SCAN": 1287.8, "LDA": 1281.0, "PBE0": 1287.3, "ωB97M-V": 1288.4, "Hartree–Fock": 1293.8, "MP2": 1288.5, "CCSD(T)": 1288.9, "ZBL": 1220.0, "Kr–C": 1339.0, "Molière": 1316.7}, {"distance_Å": 0.35, "r²SCAN": 893.7, "LDA": 887.4, "PBE0": 893.2, "ωB97M-V": 894.2, "Hartree–Fock": 899.3, "MP2": 894.3, "CCSD(T)": 894.6, "ZBL": 852.2, "Kr–C": 952.5, "Molière": 956.1}, {"distance_Å": 0.4, "r²SCAN": 646.5, "LDA": 640.7, "PBE0": 646.2, "ωB97M-V": 647.0, "Hartree–Fock": 652.2, "MP2": 647.2, "CCSD(T)": 647.6, "ZBL": 613.8, "Kr–C": 697.4, "Molière": 718.0}, {"distance_Å": 0.45, "r²SCAN": 484.6, "LDA": 479.4, "PBE0": 484.3, "ωB97M-V": 485.1, "Hartree–Fock": 490.4, "MP2": 485.3, "CCSD(T)": 485.8, "ZBL": 453.1, "Kr–C": 522.3, "Molière": 553.1}, {"distance_Å": 0.5, "r²SCAN": 372.1, "LDA": 367.5, "PBE0": 371.9, "ωB97M-V": 372.6, "Hartree–Fock": 377.7, "MP2": 372.8, "CCSD(T)": 373.3, "ZBL": 341.4, "Kr–C": 398.3, "Molière": 434.6}, {"distance_Å": 0.6, "r²SCAN": 220.5, "LDA": 216.8, "PBE0": 220.3, "ωB97M-V": 220.8, "Hartree–Fock": 225.5, "MP2": 221.2, "CCSD(T)": 221.5, "ZBL": 203.5, "Kr–C": 242.1, "Molière": 280.0}, {"distance_Å": 0.7, "r²SCAN": 126.3, "LDA": 123.3, "PBE0": 126.1, "ωB97M-V": 126.4, "Hartree–Fock": 130.6, "MP2": 126.9, "CCSD(T)": 127.2, "ZBL": 127.6, "Kr–C": 154.0, "Molière": 187.7}, {"distance_Å": 0.8, "r²SCAN": 71.67, "LDA": 69.16, "PBE0": 71.5, "ωB97M-V": 71.75, "Hartree–Fock": 75.7, "MP2": 72.29, "CCSD(T)": 72.57, "ZBL": 83.16, "Kr–C": 101.6, "Molière": 129.2}, {"distance_Å": 0.9, "r²SCAN": 41.01, "LDA": 38.79, "PBE0": 40.86, "ωB97M-V": 41.06, "Hartree–Fock": 44.94, "MP2": 41.62, "CCSD(T)": 41.9, "ZBL": 55.79, "Kr–C": 68.97, "Molière": 90.57}, {"distance_Å": 1.0, "r²SCAN": 23.91, "LDA": 21.91, "PBE0": 23.78, "ωB97M-V": 23.97, "Hartree–Fock": 27.86, "MP2": 24.5, "CCSD(T)": 24.79, "ZBL": 38.31, "Kr–C": 47.92, "Molière": 64.39}, {"distance_Å": 1.1, "r²SCAN": 14.39, "LDA": 12.55, "PBE0": 14.3, "ωB97M-V": 14.48, "Hartree–Fock": 18.42, "MP2": 14.95, "CCSD(T)": 15.26, "ZBL": 26.82, "Kr–C": 33.94, "Molière": 46.27}, {"distance_Å": 1.2, "r²SCAN": 9.053, "LDA": 7.336, "PBE0": 9.006, "ωB97M-V": 9.156, "Hartree–Fock": 13.16, "MP2": 9.57, "CCSD(T)": 9.895, "ZBL": 19.09, "Kr–C": 24.41, "Molière": 33.54}, {"distance_Å": 1.3, "r²SCAN": 5.983, "LDA": 4.371, "PBE0": 5.972, "ωB97M-V": 6.077, "Hartree–Fock": 10.08, "MP2": 6.462, "CCSD(T)": 6.772, "ZBL": 13.77, "Kr–C": 17.79, "Molière": 24.48}, {"distance_Å": 1.4, "r²SCAN": 4.141, "LDA": 2.627, "PBE0": 4.143, "ωB97M-V": 4.178, "Hartree–Fock": 8.088, "MP2": 4.593, "CCSD(T)": 4.829, "ZBL": 10.07, "Kr–C": 13.09, "Molière": 17.98}, {"distance_Å": 1.5, "r²SCAN": 2.976, "LDA": 1.565, "PBE0": 2.97, "ωB97M-V": 2.919, "Hartree–Fock": 6.631, "MP2": 3.402, "CCSD(T)": 3.524, "ZBL": 7.445, "Kr–C": 9.722, "Molière": 13.28}, {"distance_Å": 1.6, "r²SCAN": 2.21, "LDA": 0.906, "PBE0": 2.184, "ωB97M-V": 2.042, "Hartree–Fock": 5.514, "MP2": 2.589, "CCSD(T)": 2.599, "ZBL": 5.565, "Kr–C": 7.271, "Molière": 9.845}, {"distance_Å": 1.8, "r²SCAN": 0.485, "LDA": -0.276, "PBE0": 0.514, "ωB97M-V": 0.557, "Hartree–Fock": 2.774, "MP2": 1.01, "CCSD(T)": 0.986, "ZBL": 3.2, "Kr–C": 4.137, "Molière": 5.476}, {"distance_Å": 2.0, "r²SCAN": -0.596, "LDA": -1.181, "PBE0": -0.561, "ωB97M-V": -0.599, "Hartree–Fock": 1.355, "MP2": -0.169, "CCSD(T)": -0.221, "ZBL": 1.906, "Kr–C": 2.395, "Molière": 3.084}, {"distance_Å": 2.2, "r²SCAN": -1.0, "LDA": -1.462, "PBE0": -0.951, "ωB97M-V": -1.044, "Hartree–Fock": 0.778, "MP2": -0.61, "CCSD(T)": -0.686, "ZBL": 1.17, "Kr–C": 1.404, "Molière": 1.754}], "closest_approach": {"about": "The turning point of a head-on collision with that energy in the centre-of-mass frame, by interpolating each method's energies.", "values": [{"energy_eV": 1, "distance_Å": {"r²SCAN": 1.733, "LDA": 1.585, "PBE0": 1.735, "ωB97M-V": 1.735, "Hartree–Fock": 2.103, "MP2": 1.801, "CCSD(T)": 1.798, "ZBL": 2.267, "Kr–C": 2.329, "Molière": 2.402}, "formulas'_errors_in_%_of_r²SCAN's_distance": {"ZBL": 30.8, "Kr–C": 34.4, "Molière": 38.6}, "of_the_methods_but_Hartree–Fock": {"spread_in_%_of_r²SCAN's_distance": 12.5, "against_ZBL": "all stop the atoms closer together"}}, {"energy_eV": 3, "distance_Å": {"r²SCAN": 1.497, "LDA": 1.374, "PBE0": 1.497, "ωB97M-V": 1.492, "Hartree–Fock": 1.778, "MP2": 1.548, "CCSD(T)": 1.555, "ZBL": 1.824, "Kr–C": 1.917, "Molière": 2.01}, "formulas'_errors_in_%_of_r²SCAN's_distance": {"ZBL": 21.8, "Kr–C": 28.0, "Molière": 34.2}, "of_the_methods_but_Hartree–Fock": {"spread_in_%_of_r²SCAN's_distance": 12.1, "against_ZBL": "all stop the atoms closer together"}}, {"energy_eV": 10, "distance_Å": {"r²SCAN": 1.178, "LDA": 1.142, "PBE0": 1.176, "ωB97M-V": 1.18, "Hartree–Fock": 1.303, "MP2": 1.19, "CCSD(T)": 1.197, "ZBL": 1.402, "Kr–C": 1.49, "Molière": 1.595}, "formulas'_errors_in_%_of_r²SCAN's_distance": {"ZBL": 19.1, "Kr–C": 26.6, "Molière": 35.4}, "of_the_methods_but_Hartree–Fock": {"spread_in_%_of_r²SCAN's_distance": 4.7, "against_ZBL": "all stop the atoms closer together"}}, {"energy_eV": 30, "distance_Å": {"r²SCAN": 0.957, "LDA": 0.945, "PBE0": 0.956, "ωB97M-V": 0.958, "Hartree–Fock": 0.984, "MP2": 0.961, "CCSD(T)": 0.963, "ZBL": 1.068, "Kr–C": 1.137, "Molière": 1.235}, "formulas'_errors_in_%_of_r²SCAN's_distance": {"ZBL": 11.6, "Kr–C": 18.8, "Molière": 29.0}, "of_the_methods_but_Hartree–Fock": {"spread_in_%_of_r²SCAN's_distance": 1.9, "against_ZBL": "all stop the atoms closer together"}}, {"energy_eV": 100, "distance_Å": {"r²SCAN": 0.741, "LDA": 0.736, "PBE0": 0.741, "ωB97M-V": 0.741, "Hartree–Fock": 0.749, "MP2": 0.742, "CCSD(T)": 0.743, "ZBL": 0.756, "Kr–C": 0.804, "Molière": 0.872}, "formulas'_errors_in_%_of_r²SCAN's_distance": {"ZBL": 2.0, "Kr–C": 8.5, "Molière": 17.6}, "of_the_methods_but_Hartree–Fock": {"spread_in_%_of_r²SCAN's_distance": 0.9, "against_ZBL": "all stop the atoms closer together"}}, {"energy_eV": 300, "distance_Å": {"r²SCAN": 0.541, "LDA": 0.539, "PBE0": 0.541, "ωB97M-V": 0.541, "Hartree–Fock": 0.545, "MP2": 0.542, "CCSD(T)": 0.542, "ZBL": 0.524, "Kr–C": 0.556, "Molière": 0.584}, "formulas'_errors_in_%_of_r²SCAN's_distance": {"ZBL": -3.2, "Kr–C": 2.7, "Molière": 7.8}, "of_the_methods_but_Hartree–Fock": {"spread_in_%_of_r²SCAN's_distance": 0.6, "against_ZBL": "all stop the atoms farther apart"}}, {"energy_eV": 1000, "distance_Å": {"r²SCAN": 0.334, "LDA": 0.3331, "PBE0": 0.3339, "ωB97M-V": 0.334, "Hartree–Fock": 0.3348, "MP2": 0.334, "CCSD(T)": 0.3341, "ZBL": 0.3271, "Kr–C": 0.3426, "Molière": 0.3426}, "formulas'_errors_in_%_of_r²SCAN's_distance": {"ZBL": -2.0, "Kr–C": 2.6, "Molière": 2.6}, "of_the_methods_but_Hartree–Fock": {"spread_in_%_of_r²SCAN's_distance": 0.3, "against_ZBL": "all stop the atoms farther apart"}}, {"energy_eV": 3000, "distance_Å": {"r²SCAN": 0.2022, "LDA": 0.2018, "PBE0": 0.2021, "ωB97M-V": 0.2022, "Hartree–Fock": 0.2025, "MP2": 0.2022, "CCSD(T)": 0.2023, "ZBL": 0.1949, "Kr–C": 0.2008, "Molière": 0.1965}, "formulas'_errors_in_%_of_r²SCAN's_distance": {"ZBL": -3.6, "Kr–C": -0.7, "Molière": -2.8}, "of_the_methods_but_Hartree–Fock": {"spread_in_%_of_r²SCAN's_distance": 0.2, "against_ZBL": "all stop the atoms farther apart"}}]}, "momentum_transfer_cross_section": {"about": "The classical scattering integral of 1 − cos θ over the impact area, at that energy in the centre-of-mass frame, by our own quadrature. A calculated curve counts only where it's positive, so the pair's attraction is left out. The nuclear stopping is the energy that the moving atom loses to one at rest, integrated over the impact area, and so is that area times half its loss in a head-on collision. It's for the elements' mean masses, and leaves out electronic stopping.", "values": [{"energy_eV": 100, "area_Å²": {"r²SCAN": 2.02, "LDA": 2.0, "PBE0": 2.02, "ωB97M-V": 2.02, "MP2": 2.03, "CCSD(T)": 2.03, "ZBL": 2.26, "Kr–C": 2.56, "Molière": 3.03}, "formulas'_errors_in_%_of_r²SCAN's_area": {"ZBL": 11.5, "Kr–C": 26.4, "Molière": 49.9}, "nuclear_stopping": {"N on K": {"energy_in_the_laboratory_eV": 136, "eV_Å²": {"r²SCAN": 107.0, "ZBL": 119.0}}, "K on N": {"energy_in_the_laboratory_eV": 379, "eV_Å²": {"r²SCAN": 298.0, "ZBL": 332.0}}}}, {"energy_eV": 300, "area_Å²": {"r²SCAN": 1.17, "LDA": 1.16, "PBE0": 1.17, "ωB97M-V": 1.18, "MP2": 1.18, "CCSD(T)": 1.18, "ZBL": 1.13, "Kr–C": 1.28, "Molière": 1.47}, "formulas'_errors_in_%_of_r²SCAN's_area": {"ZBL": -3.5, "Kr–C": 9.0, "Molière": 24.8}, "nuclear_stopping": {"N on K": {"energy_in_the_laboratory_eV": 407, "eV_Å²": {"r²SCAN": 186.0, "ZBL": 179.0}}, "K on N": {"energy_in_the_laboratory_eV": 1137, "eV_Å²": {"r²SCAN": 519.0, "ZBL": 501.0}}}}, {"energy_eV": 1000, "area_Å²": {"r²SCAN": 0.499, "LDA": 0.496, "PBE0": 0.499, "ωB97M-V": 0.499, "MP2": 0.499, "CCSD(T)": 0.5, "ZBL": 0.472, "Kr–C": 0.525, "Molière": 0.551}, "formulas'_errors_in_%_of_r²SCAN's_area": {"ZBL": -5.4, "Kr–C": 5.2, "Molière": 10.3}, "nuclear_stopping": {"N on K": {"energy_in_the_laboratory_eV": 1358, "eV_Å²": {"r²SCAN": 263.0, "ZBL": 249.0}}, "K on N": {"energy_in_the_laboratory_eV": 3791, "eV_Å²": {"r²SCAN": 735.0, "ZBL": 695.0}}}}, {"energy_eV": 3000, "area_Å²": {"r²SCAN": 0.196, "LDA": 0.195, "PBE0": 0.196, "ωB97M-V": 0.196, "MP2": 0.196, "CCSD(T)": 0.196, "ZBL": 0.184, "Kr–C": 0.199, "Molière": 0.195}, "formulas'_errors_in_%_of_r²SCAN's_area": {"ZBL": -6.1, "Kr–C": 1.5, "Molière": -0.4}, "nuclear_stopping": {"N on K": {"energy_in_the_laboratory_eV": 4075, "eV_Å²": {"r²SCAN": 310.0, "ZBL": 291.0}}, "K on N": {"energy_in_the_laboratory_eV": 11374, "eV_Å²": {"r²SCAN": 866.0, "ZBL": 813.0}}}}]}, "electronic_states": {"about": "In r²SCAN. The screening is the energy as a share of the bare nuclei's repulsion. The spin is the excess of electrons with one spin over those with the other, or 2S. Where S² is well over S(S + 1), the determinant mixes several spin states, and its spin needn't be the true ground state's. Other methods' spins are given where their lowest configuration's differs. A dipole is positive if the second atom's end is. The next configuration's energy is over the lowest's, and is given only where one that was run lies within 1 eV. It has to differ in its numbers of σ, π, δ or φ electrons, or of doubly filled orbitals.", "values": [{"distance_Å": 0.1, "screening": 0.516, "electrons": "13 σ, 12 π, 1 δ", "spin": 2, "S²": 2.0, "highest_filled_level_eV": -3.27, "dipole_D": 2.61, "starts_tried": 17}, {"distance_Å": 0.125, "screening": 0.454, "electrons": "13 σ, 12 π, 1 δ", "spin": 2, "S²": 2.0, "highest_filled_level_eV": -2.34, "dipole_D": 2.24, "starts_tried": 16}, {"distance_Å": 0.15, "screening": 0.403, "electrons": "13 σ, 12 π, 1 δ", "spin": 2, "S²": 2.0, "highest_filled_level_eV": -1.89, "dipole_D": 1.88, "spin_in_other_methods": {"ωB97M-V": 0, "Hartree–Fock": 0, "MP2": 0, "CCSD(T)": 0}, "next_configuration_eV": 0.55, "starts_tried": 13}, {"distance_Å": 0.2, "screening": 0.32, "electrons": "13 σ, 12 π, 1 δ", "spin": 2, "S²": 2.0, "highest_filled_level_eV": -1.79, "dipole_D": 1.4, "spin_in_other_methods": {"LDA": 0, "PBE0": 0, "ωB97M-V": 0, "Hartree–Fock": 0, "MP2": 0, "CCSD(T)": 0}, "next_configuration_eV": 0.05, "starts_tried": 12}, {"distance_Å": 0.25, "screening": 0.253, "electrons": "13 σ, 12 π, 1 δ", "spin": 2, "S²": 2.0, "highest_filled_level_eV": -2.03, "dipole_D": 1.12, "spin_in_other_methods": {"LDA": 0, "PBE0": 0, "ωB97M-V": 0, "Hartree–Fock": 0, "MP2": 0, "CCSD(T)": 0}, "next_configuration_eV": 0.12, "starts_tried": 12}, {"distance_Å": 0.3, "screening": 0.202, "electrons": "13 σ, 12 π, 1 δ", "spin": 2, "S²": 2.0, "highest_filled_level_eV": -2.19, "dipole_D": 0.84, "spin_in_other_methods": {"LDA": 0, "PBE0": 0, "ωB97M-V": 0, "Hartree–Fock": 0, "MP2": 0, "CCSD(T)": 0}, "next_configuration_eV": 0.09, "starts_tried": 12}, {"distance_Å": 0.35, "screening": 0.163, "electrons": "14 σ, 12 π", "spin": 0, "S²": 0.0, "highest_filled_level_eV": -4.0, "dipole_D": 2.55, "next_configuration_eV": 0.32, "starts_tried": 12}, {"distance_Å": 0.4, "screening": 0.135, "electrons": "14 σ, 12 π", "spin": 0, "S²": 0.0, "highest_filled_level_eV": -3.95, "dipole_D": 1.43, "starts_tried": 10}, {"distance_Å": 0.45, "screening": 0.114, "electrons": "14 σ, 12 π", "spin": 0, "S²": 0.0, "highest_filled_level_eV": -4.12, "dipole_D": 0.13, "starts_tried": 10}, {"distance_Å": 0.5, "screening": 0.0971, "electrons": "14 σ, 12 π", "spin": 0, "S²": 0.0, "highest_filled_level_eV": -4.89, "dipole_D": -1.13, "starts_tried": 5}, {"distance_Å": 0.6, "screening": 0.0691, "electrons": "14 σ, 12 π", "spin": 0, "S²": 0.0, "highest_filled_level_eV": -5.4, "dipole_D": -1.92, "starts_tried": 5}, {"distance_Å": 0.7, "screening": 0.0462, "electrons": "14 σ, 12 π", "spin": 0, "S²": 0.0, "highest_filled_level_eV": -4.77, "dipole_D": -1.31, "starts_tried": 5}, {"distance_Å": 0.8, "screening": 0.0299, "electrons": "14 σ, 12 π", "spin": 0, "S²": 0.0, "highest_filled_level_eV": -4.81, "dipole_D": -0.11, "starts_tried": 5}, {"distance_Å": 0.9, "screening": 0.0193, "electrons": "14 σ, 12 π", "spin": 0, "S²": 0.0, "highest_filled_level_eV": -5.01, "dipole_D": 1.22, "starts_tried": 5}, {"distance_Å": 1.0, "screening": 0.0125, "electrons": "14 σ, 12 π", "spin": 0, "S²": 0.0, "highest_filled_level_eV": -5.13, "dipole_D": 2.44, "starts_tried": 5}, {"distance_Å": 1.1, "screening": 0.00827, "electrons": "14 σ, 12 π", "spin": 0, "S²": 0.0, "highest_filled_level_eV": -5.1, "dipole_D": 3.41, "starts_tried": 5}, {"distance_Å": 1.2, "screening": 0.00567, "electrons": "14 σ, 12 π", "spin": 0, "S²": 0.0, "highest_filled_level_eV": -4.95, "dipole_D": 4.12, "starts_tried": 5}, {"distance_Å": 1.3, "screening": 0.00406, "electrons": "14 σ, 12 π", "spin": 0, "S²": 0.0, "highest_filled_level_eV": -4.75, "dipole_D": 4.64, "starts_tried": 7}, {"distance_Å": 1.4, "screening": 0.00303, "electrons": "14 σ, 12 π", "spin": 0, "S²": 0.0, "highest_filled_level_eV": -4.55, "dipole_D": 5.04, "starts_tried": 7}, {"distance_Å": 1.5, "screening": 0.00233, "electrons": "14 σ, 12 π", "spin": 0, "S²": 0.0, "highest_filled_level_eV": -4.37, "dipole_D": 5.39, "starts_tried": 7}, {"distance_Å": 1.6, "screening": 0.00185, "electrons": "14 σ, 12 π", "spin": 0, "S²": 0.0, "highest_filled_level_eV": -4.21, "dipole_D": 5.72, "next_configuration_eV": 0.43, "starts_tried": 8}, {"distance_Å": 1.8, "screening": 0.000456, "electrons": "15 σ, 11 π", "spin": 2, "S²": 2.01, "highest_filled_level_eV": -3.27, "dipole_D": 5.93, "next_configuration_eV": 0.89, "starts_tried": 13}, {"distance_Å": 2.0, "screening": -0.000622, "electrons": "15 σ, 11 π", "spin": 2, "S²": 2.01, "highest_filled_level_eV": -2.8, "dipole_D": 7.02, "next_configuration_eV": 0.61, "starts_tried": 13}, {"distance_Å": 2.2, "screening": -0.00115, "electrons": "15 σ, 11 π", "spin": 2, "S²": 2.02, "highest_filled_level_eV": -2.45, "dipole_D": 8.04, "next_configuration_eV": 0.24, "starts_tried": 16}]}, "convergence_with_the_basis": [{"distance_Å": 0.2, "r²SCAN_eV": {"double_zeta": 3073.3, "triple_zeta": 3063.1, "quadruple_zeta": 3062.0}, "triple_over_quadruple_in_%": 0.0}, {"distance_Å": 0.5, "r²SCAN_eV": {"double_zeta": 378.6, "triple_zeta": 372.1, "quadruple_zeta": 371.9}, "triple_over_quadruple_in_%": 0.1}, {"distance_Å": 1.0, "r²SCAN_eV": {"double_zeta": 25.07, "triple_zeta": 23.91, "quadruple_zeta": 23.84}, "triple_over_quadruple_in_%": 0.3}, {"distance_Å": 1.5, "r²SCAN_eV": {"double_zeta": 3.188, "triple_zeta": 2.976, "quadruple_zeta": 2.953}, "triple_over_quadruple_in_%": 0.8}], "against_VASP": {"about": "How close VASP's PAW files can come. These are other runs than those above: r²SCAN without spin and with Fermi smearing of 0.3 eV, for the pair and its atoms, so that both codes treat spin and occupations alike. The values are free energies. VASP had its PBE-made files, a cubic box of 11 Å and the stated cutoff. Its error is against PySCF with all electrons, and includes those of its frozen cores, its overlapping spheres, its cutoff and its box, and that of PySCF's basis. The box's reached 3.5% in tests with Cs, at 3 eV. VASP's error is given as a percentage only where the all-electron repulsion is over 3 eV. A null is a run that didn't converge or finish, as VASP's may not where its spheres overlap far.", "values": [{"distance_Å": 0.6, "all_electrons_eV": 217.6, "VASP_eV": {"N and K_pv at 400 eV": 231.2, "N and K_sv at 400 eV": 213.9, "N_h_GW and K_sv_GW at 900 eV": 244.8}, "error_in_%": {"N and K_pv at 400 eV": 6.3, "N and K_sv at 400 eV": -1.7, "N_h_GW and K_sv_GW at 900 eV": 12.5}}, {"distance_Å": 0.7, "all_electrons_eV": 123.3, "VASP_eV": {"N and K_pv at 400 eV": 146.7, "N and K_sv at 400 eV": 125.0, "N_h_GW and K_sv_GW at 900 eV": 145.8}, "error_in_%": {"N and K_pv at 400 eV": 19.0, "N and K_sv at 400 eV": 1.4, "N_h_GW and K_sv_GW at 900 eV": 18.2}}, {"distance_Å": 0.8, "all_electrons_eV": 68.74, "VASP_eV": {"N and K_pv at 400 eV": 93.22, "N and K_sv at 400 eV": 75.21, "N_h_GW and K_sv_GW at 900 eV": 82.9}, "error_in_%": {"N and K_pv at 400 eV": 35.6, "N and K_sv at 400 eV": 9.4, "N_h_GW and K_sv_GW at 900 eV": 20.6}}, {"distance_Å": 0.9, "all_electrons_eV": 38.07, "VASP_eV": {"N and K_pv at 400 eV": 59.15, "N and K_sv at 400 eV": 45.11, "N_h_GW and K_sv_GW at 900 eV": 45.05}, "error_in_%": {"N and K_pv at 400 eV": 55.4, "N and K_sv at 400 eV": 18.5, "N_h_GW and K_sv_GW at 900 eV": 18.3}}, {"distance_Å": 1.0, "all_electrons_eV": 20.98, "VASP_eV": {"N and K_pv at 400 eV": 37.44, "N and K_sv at 400 eV": 26.36, "N_h_GW and K_sv_GW at 900 eV": 23.78}, "error_in_%": {"N and K_pv at 400 eV": 78.5, "N and K_sv at 400 eV": 25.6, "N_h_GW and K_sv_GW at 900 eV": 13.3}}, {"distance_Å": 1.1, "all_electrons_eV": 11.46, "VASP_eV": {"N and K_pv at 400 eV": 23.6, "N and K_sv at 400 eV": 14.96, "N_h_GW and K_sv_GW at 900 eV": 12.47}, "error_in_%": {"N and K_pv at 400 eV": 105.9, "N and K_sv at 400 eV": 30.5, "N_h_GW and K_sv_GW at 900 eV": 8.8}}, {"distance_Å": 1.2, "all_electrons_eV": 6.119, "VASP_eV": {"N and K_pv at 400 eV": 14.73, "N and K_sv at 400 eV": 8.231, "N_h_GW and K_sv_GW at 900 eV": 6.508}, "error_in_%": {"N and K_pv at 400 eV": 140.7, "N and K_sv at 400 eV": 34.5, "N_h_GW and K_sv_GW at 900 eV": 6.4}}, {"distance_Å": 1.3, "all_electrons_eV": 3.047, "VASP_eV": {"N and K_pv at 400 eV": 8.986, "N and K_sv at 400 eV": 4.297, "N_h_GW and K_sv_GW at 900 eV": 3.222}, "error_in_%": {"N and K_pv at 400 eV": 194.9, "N and K_sv at 400 eV": 41.0, "N_h_GW and K_sv_GW at 900 eV": 5.7}}, {"distance_Å": 1.4, "all_electrons_eV": 1.201, "VASP_eV": {"N and K_pv at 400 eV": 5.199, "N and K_sv at 400 eV": 1.955, "N_h_GW and K_sv_GW at 900 eV": 1.286}}, {"distance_Å": 1.5, "all_electrons_eV": 0.024, "VASP_eV": {"N and K_pv at 400 eV": 2.669, "N and K_sv at 400 eV": 0.501, "N_h_GW and K_sv_GW at 900 eV": 0.07}}, {"distance_Å": 1.6, "all_electrons_eV": -0.777, "VASP_eV": {"N and K_pv at 400 eV": 0.963, "N and K_sv at 400 eV": -0.456, "N_h_GW and K_sv_GW at 900 eV": -0.742}}, {"distance_Å": 1.8, "all_electrons_eV": -1.837, "VASP_eV": {"N and K_pv at 400 eV": -1.056, "N and K_sv at 400 eV": -1.665, "N_h_GW and K_sv_GW at 900 eV": -1.802}}]}, "run_times": ["a free atom's levels in PySCF, in r²SCAN and then Hartree–Fock, to choose its frozen core, 2 runs (1 atoms): 2 to 3 s each on 16 vCPUs (AMD EPYC).", "all-electron runs of a free atom in PySCF: a search of its configurations in r²SCAN, and then LDA, PBE0, ωB97M-V, Hartree–Fock, MP2 and CCSD(T), 2 runs (1 atoms): 9 to 16 s each on 16 vCPUs (AMD EPYC).", "all-electron runs of the pair at each distance in PySCF: a search of its configurations in r²SCAN, and then LDA, PBE0, ωB97M-V, Hartree–Fock, MP2 and CCSD(T) (2 atoms): 1,180 s on 16 vCPUs (AMD EPYC).", "a search of the pair's configurations, in all-electron Hartree–Fock in PySCF (2 atoms): 69 s on 16 vCPUs (AMD EPYC).", "all-electron r²SCAN single points without spin in PySCF, of the pair and its atoms (2 atoms): 30 s on 16 vCPUs (AMD EPYC)."]}